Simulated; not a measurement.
{"formula": "Y6CSe3S2", "space_group": "C2/m", "property": "Bader charges", "method": {"name": "r²SCAN, with Bader's analysis of the density", "program": "our DFT code", "known_error": "In our tests on over 100 crystals, our DFT code's and VASP's mean charges of an element differed by 0.01 e in the median, and by about 0.3 e at most, in perchlorates, where our DFT code's match a calculation with all the electrons."}, "notes": ["A Bader charge is not an oxidation state: in a salt it's usually smaller, and in an alloy it also counts how the atoms share the space.", "Our own script averages the atoms' charges, and gives any maximum of the density on a bond between two like atoms of a non-metal or metalloid to those atoms.", "Electrons between the atoms, as in an electride, count as an atom's unless the density has a maximum there."], "values": {"mean_charges_e": {"Y": 1.74, "C": -2.49, "Se": -1.51, "S": -1.71}, "mean_basin_volumes_Å3": {"Y": 15.4, "C": 22.1, "Se": 31.2, "S": 26.8}}, "structure": {"cell": {"a": 6.796, "b": 11.758, "c": 6.935, "beta": 109.03}, "sites": [["Y", "4i", 0.2337, 0, 0.781], ["Y", "8j", 0.2253, 0.1537, 0.2155], ["C", "2a", 0, 0, 0], ["Se", "2d", 0, 0.5, 0.5], ["Se", "4h", 0, 0.1725, 0.5], ["S", "4g", 0, 0.3339, 0]], "relaxed_in": "r²SCAN", "starting_structure": "a calculated one from the Alexandria database"}, "ground_state": {"method": "r²SCAN", "program": "our DFT code", "energy_above_hull_meV_per_atom": 0, "magnetic_order": "none"}, "run_times": {"this_property": ["Our DFT code, r²SCAN single point with Bader charges (12 atoms, 360 k-points): 20 s on 16 vCPUs (AMD EPYC)."]}}